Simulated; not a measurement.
{"formula": "Tl2BaMoCl8", "space_group": "P2/m", "property": "band gap", "method": {"name": "HSE06, without phonons or spin–orbit coupling", "program": "dft", "known_error": "In our one test on a magnet of a 4d or 5d metal HSE06's gap was about 2 eV wider than the measured one, and in 44 magnetic insulators of 3d metals it missed by 0.7 eV on average."}, "notes": ["Whether the gap is direct is judged in the zone of the magnetic cell, which is twice as large as the crystal's primitive cell and folds its bands.", "Spin–orbit coupling, which is left out, may narrow this gap.", "In our tests on 202 insulators with thallium, it took 0.15 eV off the gap in the median, and up to 1.0.", "HSE06 with spin–orbit coupling isn't set up here for magnets.", "An atomic sphere holds only a third to three quarters of a 4d or 5d ion's spin.", "The remaining notes are on the crystal's structure and ground state.", "r²SCAN+U+rVV10 can choose the wrong magnetic order, or give one to a crystal that really has none."], "caution": "The crystal's structure or ground state is in some doubt; see the notes after the results.", "structure": {"cell": {"a": 5.714, "b": 8.852, "c": 7.412, "beta": 106.56}, "sites": [["Tl", "2i", 0, 0.2597, 0], ["Ba", "1g", 0.5, 0, 0.5], ["Mo", "1h", 0.5, 0.5, 0.5], ["Cl", "2m", -0.0355, 0, 0.2525], ["Cl", "2n", 0.0886, 0.5, 0.3251], ["Cl", "4o", 0.4384, 0.3023, 0.7129]], "relaxed_in": "r²SCAN+U+rVV10 (U = 2.7 eV on Mo)", "starting_structure": "a calculated one from the Alexandria database"}, "values": {"band_gap_eV": 1.15, "gap_type": "indirect", "least_direct_gap_eV": 1.32, "band_gap_with_spin_orbit_eV": null, "sizes_of_the_largest_moments_within_atomic_spheres_μB": {"Mo": 1.39}}, "ground_state": {"method": "r²SCAN+U+rVV10", "program": "dft", "energy_above_hull_meV_per_atom": 113, "band_gap_eV": 0.48, "band_gap_with_spin_orbit_eV": 0.48, "magnetic_order": "antiferromagnetic", "kind_of_order_is_decided_in_this_method": false}, "notes_on_the_results": {"notes": ["The remaining notes are on the crystal's structure and ground state.", "The crystal's relaxation moved far from the starting structure.", "Started from a learned potential's guess instead, DFT relaxes the crystal into another form, with space group P-1 and 29.60 Å³ per atom, which is 3 meV per atom lower.", "The gap in r²SCAN+U+rVV10 may be too narrow, but a U on Mo or W can also open a gap in a crystal that is really a metal."]}, "run_times": {"this_property": ["HSE06 single point with band energies (24 atoms, 12 k-points, bands at 7 k-points, spin-polarised): 49 s on 32 vCPUs (Intel Xeon)."]}}